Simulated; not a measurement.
{"formula": "Ho2Sb5", "space_group": "P2_1/m", "property": "Mössbauer parameters", "of": {"nucleus": "121Sb"}, "method": {"name": "r²SCAN+rVV10", "program": "our DFT code", "known_error": "In our tests its isomer shifts missed 16 measured ones by 0.5 mm/s on average, and its quadrupole couplings missed 83 measured ones of various elements, three of them Sb's, by 10% in the median."}, "notes": ["The parameters are for atoms at rest. Velocities are for the γ ray of 37.13 keV. The coupling is eQVzz, for the ground level's tabulated quadrupole moment Q of −543 mb (Stone, IAEA, INDC(NDS)-0833, 2021). A site's number counts its element's sites in the structure's order.", "The isomer shift is against InSb, from the density at the nucleus by a straight line that is fitted to the measured shifts of 16 sites. In our tests that line put InSb itself at +0.47 mm/s, and not at zero. How well it ranks similar crystals hasn't been tested. Any hyperfine field from the 4f moments of Ho is left out.", "Spin–orbit coupling is left out, which can move the gradients at and beside Sb. In our tests it moved some heavy elements' by next to nothing, and Bi's in Bi₂Se₃ by over half.", "Where the asymmetry is near 1, the signs and Vzz's axis say little.", "The remaining notes are on the crystal's structure and ground state.", "Ho is calculated as trivalent, with its 4f electrons held in the core, so their moment and levels are left out. Its PAW file is pslibrary's, regenerated with an added f projector that was set by agreement with VASP.", "The ground state's values with spin–orbit coupling are our DFT code's without it, plus the changes that VASP finds in r²SCAN, since our DFT code can't add it with our PAW files that hold 4f electrons in the core."], "caution": "Some of these results are doubtful; see the notes after them.", "structure": {"cell": {"a": 13.053, "b": 4.177, "c": 14.587, "beta": 102.34}, "sites": [["Ho", "2e", 0.0473, 0.25, 0.3622], ["Ho", "2e", 0.3312, 0.25, 0.5777], ["Ho", "2e", 0.3386, 0.25, 0.8548], ["Ho", "2e", 0.6079, 0.25, 0.7711], ["Sb", "2e", 0.0289, 0.25, 0.0968], ["Sb", "2e", 0.1389, 0.25, 0.6771], ["Sb", "2e", 0.2789, 0.25, 0.0598], ["Sb", "2e", 0.2859, 0.25, 0.3481], ["Sb", "2e", 0.5747, 0.25, 0.2655], ["Sb", "2e", 0.5754, 0.25, 0.5517], ["Sb", "2e", 0.5803, 0.25, 0.9753], ["Sb", "2e", 0.8468, 0.25, 0.1736], ["Sb", "2e", 0.857, 0.25, 0.4813], ["Sb", "2e", 0.8604, 0.25, 0.7788]], "relaxed_in": "r²SCAN+rVV10", "starting_structure": "a measured one from the Crystallography Open Database"}, "values": {"sites": {"Sb1": {"isomer_shift_mm_per_s": -3.07, "quadrupole_coupling_mm_per_s": -2.8, "Vzz_1e21_V_per_m2": 6.39, "asymmetry": 0.84, "Vzz_axis": "towards a neighbouring Sb"}, "Sb2": {"isomer_shift_mm_per_s": -1.77, "quadrupole_coupling_mm_per_s": 20.83, "Vzz_1e21_V_per_m2": -47.5, "asymmetry": 0.19, "Vzz_axis": "at 88° to its shortest bond (to Sb)"}, "Sb3": {"isomer_shift_mm_per_s": -1.86, "quadrupole_coupling_mm_per_s": 18.19, "Vzz_1e21_V_per_m2": -41.5, "asymmetry": 0.07, "Vzz_axis": "at 89° to its shortest bond (to Sb)"}, "Sb4": {"isomer_shift_mm_per_s": -0.87, "quadrupole_coupling_mm_per_s": 16.89, "Vzz_1e21_V_per_m2": -38.5, "asymmetry": 0.04, "Vzz_axis": "at 88° to its shortest bond (to Sb)"}, "Sb5": {"isomer_shift_mm_per_s": 1.41, "quadrupole_coupling_mm_per_s": -0.6, "Vzz_1e21_V_per_m2": 1.38, "asymmetry": 0.37, "Vzz_axis": "along a"}, "Sb6": {"isomer_shift_mm_per_s": -0.81, "quadrupole_coupling_mm_per_s": 18.03, "Vzz_1e21_V_per_m2": -41.1, "asymmetry": 0.09, "Vzz_axis": "at 88° to its shortest bond (to Sb)"}, "Sb7": {"isomer_shift_mm_per_s": -0.57, "quadrupole_coupling_mm_per_s": 17.78, "Vzz_1e21_V_per_m2": -40.6, "asymmetry": 0.08, "Vzz_axis": "at 89° to its shortest bond (to Sb)"}, "Sb8": {"isomer_shift_mm_per_s": -0.6, "quadrupole_coupling_mm_per_s": -9.43, "Vzz_1e21_V_per_m2": 21.5, "asymmetry": 0.46, "Vzz_axis": "at 29° to its shortest bond (to Sb)"}, "Sb9": {"isomer_shift_mm_per_s": 0.45, "quadrupole_coupling_mm_per_s": 7.36, "Vzz_1e21_V_per_m2": 16.8, "asymmetry": 0.98}, "Sb10": {"isomer_shift_mm_per_s": -1.18, "quadrupole_coupling_mm_per_s": 16.55, "Vzz_1e21_V_per_m2": -37.7, "asymmetry": 0.09, "Vzz_axis": "at 90° to its shortest bond (to Sb)"}}, "mean_isomer_shift_mm_per_s": -0.89}, "ground_state": {"method": "r²SCAN+rVV10", "program": "our DFT code", "energy_above_hull_meV_per_atom": 19, "magnetic_order_without_4f_moments": "none"}, "notes_on_the_results": {"notes": ["At Sb1, a coarser mesh of k-points changes the quadrupole coupling by 0.22 mm/s.", "At Sb5, a coarser mesh of k-points changes the quadrupole coupling by 0.03 mm/s.", "At Sb9 the asymmetry is so near 1 that the quadrupole coupling and Vzz have no sign.", "By Löwdin's projections, Sb2's valence shell holds 1.66 s and 3.26 p electrons, of which the p orbital along the axis of Vzz holds 1.39 electrons, and the two across it 0.93 each on average; Sb3's valence shell holds 1.74 s and 3.36 p electrons, of which the p orbital along the axis of Vzz holds 1.41 electrons, and the two across it 0.97 each on average; Sb6's valence shell holds 1.62 s and 3.40 p electrons, of which the p orbital along the axis of Vzz holds 1.41 electrons, and the two across it 0.99 each on average. These counts move charge from anions to cations, so they compare only between sites with like neighbours, and to about 0.03 electron. In our tests such counts followed large changes of a gradient, but not always those of about 10%. In a few test crystals an s electron was worth about −19 mm/s of shift, and a p electron +1."]}, "run_times": {"this_property": ["Our DFT code, r²SCAN+rVV10 single point with electric field gradients, 2 runs (28 atoms): 37 s (72 k-points) and 73 s (140 k-points) on 16 vCPUs.", "Our DFT code, r²SCAN+rVV10 single point (28 atoms, 120 k-points): 88 s on 16 vCPUs (AMD EPYC).", "Together these used 53 vCPU-minutes."]}}